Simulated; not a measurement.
{"material": "amorphous Si₂₂In₁₇Te₆₁", "nominal_atomic_percent": {"In": 17.0, "Si": 22.0, "Te": 61.0}, "how_its_cells_were_made": "A learned potential (a NEP) cooled 6 melts of about 100 atoms (starting temperature 1200 K) at 0.7 K/ps, under 0.3 GPa, and another, PET-MAD, annealed them. VASP, in r²SCAN+rVV10 without spin, then relaxed each glass's atoms and volume at 0 K. The melts were cooled under a load, which was chosen to bring six trial glasses near their measured densities. So fast a quench leaves more disorder than a real glass has, and the composition may really crystallise or unmix.", "cells": 6, "density": {"method": "The volume that VASP's r²SCAN+rVV10 gave after the learned potential's quench.", "known_error": "It was about 4% under the measured density in 32 chalcogenide glasses and films.", "g_per_cm3": 4.87}, "thermal_conductivity": {"method": "Calculated by the harmonic theory of Allen and Feldman, in r²SCAN+rVV10 without spin, by our plane-wave PAW DFT code. That relaxed each cell's atoms again at its volume, to 0.003 eV/Å, and found its force constants by perturbation theory, at 300 eV and Γ. They were interpolated to 4×4×4 wavevectors, with the long-ranged forces of the Born charges. Those forces are left out in cell 4, where the filled and empty levels at that k-point, which may be a defect's, lie within 0.5 eV, and the levels there are smeared by 0.05 eV. A mode's diffusivity sums its couplings to the others by the heat flux, and we gave that sum's delta function a Gaussian's standard deviation of 0.32 to 0.35 meV, which is four spacings of the lower half of the modes. The modes have Bose–Einstein statistics, and the structure is frozen at every temperature. Anharmonicity, the long free paths of sound waves, any electrons' heat and a film's interfaces are left out.", "known_error": "It usually reads low, and it failed its check on changes. For about 35 chalcogenide glasses and films at room temperature, it gave a median of about 0.75 of the measured value, and 0.6 to 1.15 for eight in ten. Most bulk selenides read about 0.7, as did Ge₂Sb₂Te₅, the best-measured film, while one laboratory's films and two Te-rich glasses mostly read high. It followed the changes among bulk Ge–Ga–Se glasses, but among like tellurides it did worse than assuming none. Other temperatures are unchecked, and many such glasses soften or crystallise below 600 K.", "numerical_tests": "In tests on about ten chalcogenide cells, another k-point moved the value at 300 K by up to 4%, and the recommended 500 eV by about 1% at most. Leaving out the Born charges' forces lowered it by 2 to 6%. VASP's force constants, with our own sum, gave 7% more in one cell. Twice the atoms moved GeSe₂'s by −1 ± 3%.", "at_300_k_w_per_m_k": 0.117, "its_standard_error_over_the_cells": 0.003, "by_cell_at_300_k_w_per_m_k": {"1": 0.116, "2": 0.118, "3": 0.117, "4": 0.106, "5": 0.126, "6": 0.117}, "thermal_diffusivity_at_300_k_mm2_per_s": 0.106, "by_temperature_w_per_m_k": {"100 K": 0.109, "150 K": 0.113, "200 K": 0.115, "250 K": 0.116, "300 K": 0.117, "400 K": 0.117, "500 K": 0.118, "600 K": 0.118}}, "minimum_thermal_conductivity": {"method": "Cahill and Pohl's formula, for comparison, with the speeds of sound from Voigt's averages of VASP's r²SCAN+rVV10 elastic constants. For those a learned potential proposed how the ions follow a strain.", "known_error": "It reads high. For about 35 chalcogenides, the value at 300 K was a median 1.3 times the measured one, and 1.1 to 2.1 for eight in ten. Such cells' Young's moduli average about 14% under the measured ones, so the speeds are probably a little low.", "longitudinal_and_transverse_speeds_km_per_s": [2.35, 1.29], "at_300_k_w_per_m_k": 0.25, "at_high_temperature_w_per_m_k": 0.25}, "thermodynamics": {"method": "Our harmonic sums over the same r²SCAN+rVV10 modes of our DFT code, at constant volume.", "known_error": "They weren't checked against measurements. They leave out anharmonicity, expansion, the glass transition and the configurational entropy.", "heat_capacity_j_per_g_k": {"100 K": 0.172, "150 K": 0.198, "200 K": 0.213, "250 K": 0.222, "300 K": 0.227, "400 K": 0.233, "500 K": 0.236, "600 K": 0.237}, "vibrational_entropy_at_300_k_j_per_k_and_mole_of_atoms": 43.7, "zero_point_energy_mev_per_atom": 26.7}, "vibrations": {"method": "Our sums over the same harmonic r²SCAN+rVV10 modes and Allen–Feldman diffusivities of our DFT code, with the cells pooled. A participation ratio is 1 where all atoms share a mode's energy equally.", "known_error": "They weren't checked against measurements. In four cells of various glasses, VASP's wavenumbers agreed within about 5 cm⁻¹ (root mean square). So small a cell describes the lowest band poorly, and overstates a localised mode's participation ratio.", "columns": ["per cent of the modes", "their mean diffusivity in mm²/s", "per cent of the conductivity at 300 K", "their mean participation ratio at Γ", "per cent of the infrared intensity at Γ, by the Born charges of cells 1, 2, 3, 5 and 6"], "by_wavenumber_per_cm": {"0 to 50": [21.7, 0.262, 57.0, 0.38, 3.3], "50 to 100": [28.1, 0.117, 32.7, 0.36, 7.3], "100 to 150": [18.4, 0.037, 6.6, 0.2, 13.3], "150 to 200": [10.0, 0.015, 1.4, 0.08, 15.7], "200 to 250": [2.2, 0.004, 0.1, 0.05, 4.4], "250 to 300": [1.9, 0.005, 0.1, 0.04, 7.0], "300 to 350": [7.2, 0.018, 1.0, 0.06, 28.3], "350 to 400": [7.6, 0.018, 1.1, 0.06, 18.9], "400 to 450": [1.2, 0.0, 0.0, 0.03, 0.8], "450 to 500": [1.8, 0.001, 0.0, 0.03, 1.0], "500 to 550": [0.1, 0.0, 0.0, 0.02, 0.0]}}, "dielectric_response": {"method": "Perturbation theory in r²SCAN+rVV10 by our DFT code, on one shifted k-point, with the ions' part from the harmonic modes at Γ. One soft mode can dominate that part in a cell, so these are medians over cells 1, 2, 3, 5 and 6.", "known_error": "These weren't checked against measurements, and defect levels in a quenched cell's gap can inflate them. In 99 chalcogenide cells the electronic constant was a median 6% above that of a method in VASP, and the static one 9%. In cells 2, 3, 5 and 6, the program warned that the k-points may be too few for this response.", "electronic_dielectric_constant": 9.76, "static_dielectric_constant": 15.4, "mean_born_charges_e": {"In": 2.7, "Si": 1.69, "Te": -1.33}}, "run_times": ["r²SCAN+rVV10 relaxation, perturbation theory with a field and Allen–Feldman sums in our DFT code, 5 runs (98 to 105 atoms): 979 to 2,830 s each on 16 vCPUs (AMD EPYC).", "r²SCAN+rVV10 relaxation, perturbation theory and Allen–Feldman sums in our DFT code (98 atoms): 1,524 s on 16 vCPUs (Intel Xeon)."]}